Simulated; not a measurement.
{"formula": "Ag7PbP3S12", "space_group": "P2_1/c", "property": "the band gap in LAK, TASK, mTASK or HLE17, semilocal stand-ins for a hybrid", "method": {"name": "a meta-GGA made for gaps, starting from the crystal as relaxed in r²SCAN", "program": "VASP 6.6.1", "settings": {"functional": "TASK"}, "run_in": "TASK", "in_general": "Each meta-GGA is self-consistent on the ground state's structure and magnetic order, without spin–orbit coupling. Against measured gaps, our mean signed errors for s–p semiconductors and for insulators over 4.5 eV were: TASK +0.1 and −0.5 eV, mTASK +0.4 and +0.5, LAK −0.2 and −2.4, HLE17 −0.3 and −1.7, and r²SCAN −0.6 and −2.5. All were low for oxides with empty d shells, and TASK averaged −0.7 in oxides and fluorides. VASP gives the levels, and our own scripts find the band edges. Any check in GPAW calls Libxc through a wrapper of our own for LAK and HLE17, and makes some of its PAW files afresh.", "caveats": ["With Tl, Pb or Bi, TASK's gaps lay 0.9 eV over the measured ones on average in our 15 tests, partly for want of spin–orbit coupling."]}, "notes": ["With Tl, Pb or Bi, TASK's gaps lay 0.9 eV over the measured ones on average in our 15 tests, partly for want of spin–orbit coupling."], "values": {"band_gap_in_TASK_in_eV": 2.62, "excess_of_the_least_direct_gap_over_the_band_gap_in_TASK_in_eV": 0}, "structure": {"cell": {"a": 10.866, "b": 9.927, "c": 21.347, "beta": 118.97}, "sites": [["Ag", "4e", 0.0213, 0.1072, 0.4258], ["Ag", "4e", 0.0361, 0.6094, 0.5681], ["Ag", "4e", 0.3239, 0.1137, 0.2434], ["Ag", "4e", 0.3332, 0.7075, 0.0838], ["Ag", "4e", 0.356, 0.6378, 0.916], ["Ag", "4e", 0.3821, 0.5143, 0.5302], ["Ag", "4e", 0.3841, 0.1026, 0.7549], ["Pb", "4e", 0.0722, 0.5371, 0.2865], ["P", "4e", 0.0282, 0.7447, 0.4172], ["P", "4e", 0.3135, 0.7476, 0.7311], ["P", "4e", 0.3342, 0.2489, 0.4052], ["S", "4e", 0.0852, 0.2468, 0.6923], ["S", "4e", 0.1083, 0.2467, 0.0433], ["S", "4e", 0.1207, 0.2358, 0.3521], ["S", "4e", 0.1408, 0.5637, 0.4355], ["S", "4e", 0.1756, 0.6041, 0.9597], ["S", "4e", 0.1995, 0.7117, 0.7831], ["S", "4e", 0.241, 0.5824, 0.1673], ["S", "4e", 0.2848, 0.5898, 0.6609], ["S", "4e", 0.3802, 0.0683, 0.871], ["S", "4e", 0.4095, 0.2449, 0.0131], ["S", "4e", 0.4271, 0.0943, 0.3783], ["S", "4e", 0.48, 0.2404, 0.1949]], "relaxed_in": "r²SCAN", "starting_structure": "a measured one from the Crystallography Open Database"}, "notes_on_the_results": {"notes": ["Band gap in TASK, by VASP, on the structure that r²SCAN gave: 2.62 eV, direct, at the zone-boundary point k = (0.5, 0, 0). Here k is in the reciprocal axes of the conventional cell.", "Band gap in r²SCAN itself, by our DFT code in the ground state: 2.03 eV, direct, at the zone-boundary point k = (0.5, 0, 0)."]}, "run_times": {"this_calculation": ["VASP, TASK ground state and band-edge search (92 atoms, 8 k-points): 5.9 h on 60 vCPUs (AMD EPYC)."]}}